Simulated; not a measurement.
{"formula": "SrPd3AuIn", "space_group": "P-6m2", "property": "Bader charges", "method": {"name": "r²SCAN, with Bader's analysis of the density", "program": "our DFT code", "known_error": "In our tests on over 100 crystals, our DFT code's and VASP's mean charges of an element differed by 0.01 e in the median, and by about 0.3 e at most, in perchlorates, where our DFT code's match a calculation with all the electrons."}, "notes": ["A Bader charge is not an oxidation state: in a salt it's usually smaller, and in an alloy it also counts how the atoms share the space.", "Our own script averages the atoms' charges, and gives any maximum of the density on a bond between two like atoms of a non-metal or metalloid to those atoms.", "Electrons between the atoms, as in an electride, count as an atom's unless the density has a maximum there.", "The values leave out spin–orbit coupling."], "values": {"mean_charges_e": {"Sr": 1.44, "Pd": -0.45, "Au": -0.58, "In": 0.48}, "mean_basin_volumes_Å3": {"Sr": 19.3, "Pd": 21.0, "Au": 21.9, "In": 18.3}}, "structure": {"cell": {"a": 5.727, "c": 4.316}, "sites": [["Sr", "1a", 0, 0, 0], ["Pd", "3k", 0.5001, 0.4999, 0.5], ["Au", "1c", "1/3", "2/3", 0], ["In", "1e", "2/3", "1/3", 0]], "relaxed_in": "r²SCAN", "starting_structure": "a calculated one from the Open Quantum Materials Database"}, "ground_state": {"method": "r²SCAN", "program": "our DFT code", "energy_above_hull_meV_per_atom": 31, "magnetic_order": "none"}, "run_times": {"this_property": ["Our DFT code, r²SCAN single point with Bader charges (6 atoms, 972 k-points): 24 s on 4 vCPUs (AMD EPYC)."]}}